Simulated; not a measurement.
{"step": "MoO2(acac)2* → MoO2(acac)* + acac*", "covered_by": "CH3*, 10 in the cell, or 5.7 a nm²", "abbreviations": {"acac": "acetylacetonate, C5H7O2"}, "face": "Mo(110)", "about": "Part of a network of reactions for the thermal atomic layer deposition of Mo on itself. The slab was cut from the crystal at rev-vdW-DF2's lattice (a = 3.149 Å), and is 6.7 Å thick, with its lowest 50% of atoms held. In rev-vdW-DF2's tests of this slab with Cl, CO and an adatom, a finer k-mesh than the energies' moved an energy of adsorption by up to 0.03 eV (1.5%), a wider cell (where the site was the same) by 0.02 eV (0.8%), and more held layers by 0.02 eV (0.9%), where the percentages are of those energies' mean size. ", "method": "Plane-wave PAW DFT in our DFT code. rev-vdW-DF2 made the structures and vibrations, from starts that learned potentials proposed, and r²SCAN+rVV10, optB88-vdW and RPBE are single points on those structures. optB88-vdW is close kin to rev-vdW-DF2, so their agreement shows little. RPBE has no dispersion, so it binds large fragments too weakly, to the slab and to each other. A star marks what is adsorbed. Energies are electronic, with no zero-point energy unless they say so. PET-MAD ran with D3 dispersion. The slab is Mo100, with its lowest 50 atoms held, in a cell of 1.75 nm² by 27.5 Å, with a dipole correction. Its k-mesh is 2×2 shifted for structures and 3×3 for energies, which are extrapolated from a Gaussian smearing of 0.2 eV. Each energy had a search for lower electronic states. rev-vdW-DF2's also tested for a magnet, and the other methods have spin only where it found one. In a bond or a structure the slab's atoms are marked (s) and the layer's (l), and z is from the slab's highest atom under the layer alone. Atoms count as bonded within 1.22 times the sum of their covalent radii plus 0.1 Å, and hollows of different stacking aren't told apart. Wavenumbers are with the slab held still, so by the reduced mass the stretch of a bond to one of its atoms is too low, by up to about half where that atom is much the lighter. The layer is held still too, so the stretch of a heavy atom's bond to one of its light atoms can be several times too low. The layer's copies are spectators, and whatever the equation names is added to them. Every structure has that same count, which stay whole on the slab but are arranged anew, and its energy is taken against the layer alone, as its own search arranged it, which needn't be the lowest way. What is added can squeeze the spectators into the rest of a small cell, which can cost more than on a wide face at this coverage. Only a metal atom that is added, bare or in a complex, may bond to spectators, and not if one of its ligands is their like. Any other bond to one counts as another species, and so as another step. Whether such a layer would form, or last at a process's temperature, isn't tested here. Each reactant and product is at its lowest found, in a cell of its own with the whole layer. But MoO2(acac)2* was sought by landing the free molecule, so a lower form may lie behind a barrier. A path may pass through such a form, and the values still count from the given one.", "the_layer_alone_in_rev-vdW-DF2": {"copies_by_their_bonds": {"C to 3 Mo; H to 1 Mo": 10}}, "search": "The learned potential PET-MAD began 64 scans, tried tops in 64 further arrangements of the spectators, and refined the lowest. DFT tried 5 of its lowest paths, and a lower one may exist. Moves between sites, of the spectators too, are taken to be faster than the step.", "known_errors": ["Against 15 barriers of small molecules on Ru, Rh, Ir and NiAl, derived from measurements (three are those of functionals that match molecular beams, one of them RPBE), the mean absolute error was 0.41 eV (46% of the mean size) in rev-vdW-DF2, 0.50 (55%) in r²SCAN+rVV10, 0.35 (39%) in optB88-vdW and 0.16 (18%) in RPBE. On average rev-vdW-DF2 put the 7 from the gas 0.56 eV (77%) too low, the 5 splittings on the surface 0.29 eV (31%) too low and the 3 recombinations 0.28 eV (22%) too high. In rev-vdW-DF2, 29 differences between them of over 0.2 eV (0.87 on average) were 58% off, and 86% had the right sign. So rev-vdW-DF2 missed our pass mark (0.2 eV and 25%, with differences under 50% off and 85% right in sign). RPBE met it. Trends between faces are barely tested. No measured case had a halogen, a precursor or a large ligand, or was on Mo or a silicide.", "In all 26 whole reactions that were checked against tabulated enthalpies (of metal halides, carbonyls and RuO₄), all four methods put the way from the gaseous precursor to the film too far uphill, by a mean 1.6 to 1.9 eV a molecule (47% to 57% of the mean size). Their spread doesn't show this error, and how it's shared among the steps is unknown.", "That check is of clean faces. Among spectators only two values were checked, water's binding among O on Ru and CO's barrier to burning among O on Rh (with 0.44 of a layer, against the measured 0.5), and the mean absolute error was 0.18 eV (20% of the mean size) in rev-vdW-DF2, 0.33 (37%) in r²SCAN+rVV10, 0.18 (21%) in optB88-vdW and 0.27 (30%) in RPBE. These are too few for a pass.", "A lower arrangement may exist. A fragment that is no step's reactant has seldom had such a start.", "Of 161 random states and tops on covered faces, a search twice as long from another seed found one lower by over 0.1 eV for 29 (18%), by 1.12 eV at most, and only a higher one for 25. It found one for 1 of the 2 that had none.", "In 14 random cases with no spin in the narrower cells, VASP's r²SCAN+rVV10 gave the saddles' heights over their two ends within 0.008 eV of this program's on average (1.0% of their mean size), and 0.04 eV at worst."], "outcome": "On the lowest proposed path DFT couldn't converge this step's saddle, so the barrier is only an estimate, which may be too high or too low. The top is no stationary point: DFT relaxed it with its reacting coordinates held where PET-MAD's path was highest, and with springs on any other bond within the adsorbate that was about to part. Its distances from the slab were held too, as a first relaxation slid away from that point or was otherwise unsound. ", "top_above_the_free_molecule_eV": {"clean": {"rev-vdW-DF2": -5.96, "r²SCAN+rVV10": -6.57, "optB88-vdW": -5.92, "RPBE": -2.52}}, "entrance": "PET-MAD pressed the molecule through the layer onto the slab and lifted it off in several ways, and DFT relaxed only the highest point of the lowest one or two, with the height of its centre held and springs that keep its bonds from stretching far, which can raise it. A point whose layer then moved by over 0.8 Å is passed over, so the easiest way in may be lower. It lay 4.0 Å from the slab, and at -0.63 eV against the free molecule in rev-vdW-DF2. So no clear barrier over the gas was seen, but the potential may hide one further in.", "in_rev-vdW-DF2": {"apart": {"MoO2(acac)2*": "Mo to 4 Mo; C to 2 Mo; H to 1 Mo; C to 1 Mo; O to 1 Mo; O to 3 Mo (×2)"}, "at_the_top": {"bonds_to_the_slab_Å": {"Mo1–Mo(s)": [2.56, 2.67, 2.69, 3.19], "C6–Mo(s)": [2.41], "O7–Mo(s)": [2.13], "C8–Mo(s)": [2.45, 2.46], "C10–Mo(s)": [2.17], "O15–Mo(s)": [2.08, 2.3], "O30–Mo(s)": [2.04, 2.13, 2.19], "O31–Mo(s)": [2.03, 2.17, 2.21]}, "own_bonds_Å": {"C2–C6": 1.5, "C6–O7": 1.31, "C6–C8": 1.46, "C8–C10": 1.49, "C10–C11": 1.5, "C10–O15": 1.36, "C16–C20": 1.5, "Mo1–O21": 2.1, "C20–O21": 1.28, "C20–C22": 1.41, "C22–C24": 1.4, "C24–C25": 1.5, "Mo1–O29": 2.06, "C24–O29": 1.29, "Mo1–O30": 2.0, "Mo1–O31": 2.07}, "bader_charge_e": -2.98, "bader_charges_e": {"Mo1": 1.28, "C2": 0.02, "C6": 0.62, "O7": -1.15, "C8": -0.27, "C10": 0.39, "C11": 0.04, "O15": -1.12, "C16": 0.01, "C20": 0.76, "O21": -1.15, "C22": -0.06, "C24": 0.71, "C25": 0.02, "O29": -1.14, "O30": -1.08, "O31": -1.1}, "work_function_eV": {"the_layer_alone": 3.5, "with_it": 3.18}, "wavenumbers_cm-1": "61i 22i 39 65 85 98 100 116 123 136 138 145 146 157 163 171 188 213 243 247 254 257 269 270 297 298 364 367 376 402 416 423 446 468 492 510 520 537 556 575 605 633 652 749 777 834 923 930 933 947 967 986 997 999 1004 1012 1015 1130 1170 1174 1202 1271 1296 1339 1340 1348 1349 1367 1379 1413 1415 1418 1419 1423 1428 1435 1436 1499 1527 2875 2911 2937 2945 2947 2975 2982 2999 3004 3032 3037 3043 3044 3107", "to_the_nearest_spectators_Å": ["H9–H(l) 2.01", "H5–H(l) 2.05", "H13–H(l) 2.12"]}}, "doubts": ["Some of these results are doubtful; see the notes after them."], "notes_on_the_results": {"doubts": ["In rev-vdW-DF2 1 of 4 starts of MoO2(acac)2* on the clean face didn't stay as they were. The lowest of those became MoO(acac)2* + O*, 0.04 eV below the given state, which may be short-lived."]}, "run_times": ["a search for a fragment's layers with the learned potential PET-MAD (188 atoms): 8,677 s on 16 vCPUs (Intel Xeon).", "anneals by molecular dynamics, and relaxations with a learned potential, and not DFT (140 atoms): 128 s on one shared H100.", "relaxations with a learned potential, and not DFT (140 atoms): 3 s on one shared H100.", "rev-vdW-DF2 relaxation of a slab in our DFT code, 4 runs (140 atoms): 132 to 286 s each on 16 vCPUs (AMD EPYC, Intel Xeon).", "rev-vdW-DF2 single point on a slab in our DFT code, with a search for lower electronic states, 2 runs (140 atoms): 137 to 637 s each on 16 vCPUs (Intel Xeon).", "a search for a fragment's poses with the learned potential PET-MAD (131 atoms): 2,301 s on 16 vCPUs (AMD EPYC).", "a search for a step's saddles with the learned potential PET-MAD, 2 runs (131 to 171 atoms): 2,277 to 12,979 s each on 16 vCPUs (AMD EPYC, Intel Xeon).", "a search for a fragment's poses among spectators with the learned potential PET-MAD (171 atoms): 2,183 s on 16 vCPUs (Intel Xeon).", "rev-vdW-DF2 search for a saddle and its ends in our DFT code, with the learned potential PET-MAD choosing the steps (171 atoms): 19,295 s on 16 vCPUs (Intel Xeon).", "a run of our DFT code that needed more memory, 2 runs (140 to 171 atoms): 276 to 289 s each on 16 vCPUs (AMD EPYC).", "rev-vdW-DF2 single point on a slab in our DFT code, with a search for lower electronic states, 2 runs (140 to 171 atoms): 316 to 613 s each on 32 vCPUs (AMD EPYC, Intel Xeon).", "r²SCAN+rVV10 single point on a slab in our DFT code, with a search for lower electronic states, 2 runs (140 to 171 atoms): 371 to 387 s each on 16 vCPUs (AMD EPYC).", "optB88-vdW single point on a slab in our DFT code, with a search for lower electronic states, 2 runs (140 to 171 atoms): 165 to 258 s each on 16 vCPUs (AMD EPYC, Intel Xeon).", "RPBE single point on a slab in our DFT code, with a search for lower electronic states, 2 runs (140 to 171 atoms): 102 to 115 s each on 16 vCPUs (AMD EPYC).", "rev-vdW-DF2 relaxation of a held top in our DFT code, with the learned potential PET-MAD choosing the steps (171 atoms): 333 s on 16 vCPUs (AMD EPYC).", "rev-vdW-DF2 force constants of an adsorbate by finite differences in our DFT code, 6 runs (171 atoms): 1,385 to 4,854 s each on 16 vCPUs (AMD EPYC, Intel Xeon)."]}